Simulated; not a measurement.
{"formula": "Mg3Co2Ga3", "space_group": "Pnma", "property": "Bader charges", "method": {"name": "r²SCAN, with Bader's analysis of the density", "program": "our DFT code", "known_error": "In our tests on over 100 crystals, our DFT code's and VASP's mean charges of an element differed by 0.01 e in the median, and by about 0.3 e at most, in perchlorates, where our DFT code's match a calculation with all the electrons."}, "notes": ["Sites are numbered by element in the order of the structure's list, and are given only where an element's atoms differ by 0.05 e or more.", "A Bader charge is not an oxidation state: in a salt it's usually smaller, and in an alloy it also counts how the atoms share the space.", "Our own script averages the atoms' charges, and gives any maximum of the density on a bond between two like atoms of a non-metal or metalloid to those atoms.", "Electrons between the atoms, as in an electride, count as an atom's unless the density has a maximum there.", "The remaining notes are on the crystal's structure and ground state.", "r²SCAN puts the magnetic metals Cr, Fe and Co too low in energy beside many of their compounds, so one that has been made can seem unstable, most of all where that element is among its competing phases.", "r²SCAN can give a metal moments that are too large, or that the real one lacks, and can choose the wrong order."], "caution": "The crystal's structure or ground state is in some doubt; see the notes after the results.", "values": {"mean_charges_e": {"Mg": 1.56, "Co": -1.1, "Ga": -0.83}, "charges_of_unlike_sites_e": {"Ga1": -1.39, "Ga2": -0.55}, "mean_basin_volumes_Å3": {"Mg": 6.8, "Co": 20.4, "Ga": 23.9}}, "structure": {"cell": {"a": 7.523, "b": 13.421, "c": 5.256}, "sites": [["Mg", "4c", 0.1988, 0.25, 0.1288], ["Mg", "8d", 0.0479, 0.1095, 0.6058], ["Co", "8d", 0.0923, 0.599, 0.9029], ["Ga", "4c", 0.3603, 0.25, 0.6064], ["Ga", "8d", 0.1967, 0.041, 0.1232]], "relaxed_in": "r²SCAN", "starting_structure": "a calculated one from the Alexandria database"}, "ground_state": {"method": "r²SCAN", "program": "our DFT code", "energy_above_hull_meV_per_atom": 63, "magnetic_order": "antiferromagnetic", "kind_of_order_is_decided_in_this_method": false}, "notes_on_the_results": {"notes": ["The remaining notes are on the crystal's structure and ground state.", "The magnetic order is undecided, since the lowest states are too close to rank with confidence."]}, "run_times": {"this_property": ["Our DFT code, r²SCAN single point with Bader charges (32 atoms, 180 k-points, spin-polarised): 5.4 min on 16 vCPUs (Intel Xeon)."]}}